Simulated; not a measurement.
{"formula": "Li4RhIrO6", "space_group": "C2", "property": "Mössbauer parameters", "of": {"nucleus": "193Ir"}, "method": {"name": "r²SCAN", "program": "dft", "known_error": "These runs use the DFT code's usual PAW data, as the ground state did."}, "notes": ["The hyperfine field rests on the calculated magnetic order, leaves out its orbital and dipolar parts, which can be as large, and isn't given as a value. It has hardly been tested at this nucleus, and may be several times off.", "Spin–orbit coupling is left out, which can move the gradients at and beside Ir. In our tests it moved some heavy elements' by next to nothing, and Bi's in Bi₂Se₃ by over half.", "The gradients are those of the magnetic state, whose order, uneven filling of the orbitals or slight distortion can give a site a gradient or an asymmetry that the structure's symmetry forbids.", "The gradient at Ir depends on how its open d shell is filled, which spin–orbit coupling, left out here, can change. In our tests on four salts of Fe with nearly degenerate d orbitals, the splittings were mostly 1.6 to 3 times too large.", "The remaining notes are on the crystal's structure and ground state.", "The magnetic orders were compared without spin–orbit coupling, which is strong on Ir, and can change which is lowest.", "r²SCAN can choose the wrong magnetic order, or give one to a crystal that really has none."], "caution": "The crystal's structure or ground state is in some doubt; see the notes after the results.", "values": {"sites": {"Ir": {"isomer_shift_mm_per_s": -0.37, "quadrupole_splitting_mm_per_s": 4.35, "Vzz_1e21_V_per_m2": 28.1, "asymmetry": 0.17, "Vzz_axis": "at 45° to its shortest bond (to O)", "contact_hyperfine_field_T": null}}}, "structure": {"cell": {"a": 5.144, "b": 8.698, "c": 5.118, "beta": 110.02}, "sites": [["Li", "2a", 0, 0, 0], ["Li", "2a", 0, 0.3211, 0], ["Li", "2a", 0, 0.6632, 0], ["Li", "2b", 0, 0.1611, 0.5], ["Rh", "2b", 0, 0.8245, 0.5], ["Ir", "2b", 0, 0.4984, 0.5], ["O", "4c", 0.2406, 0.658, 0.7468], ["O", "4c", 0.2477, 0.4904, 0.27], ["O", "4c", 0.2462, 0.3373, 0.7308]], "relaxed_in": "r²SCAN", "starting_structure": "a calculated one from the Open Quantum Materials Database"}, "ground_state": {"method": "r²SCAN", "program": "dft", "energy_above_hull_meV_per_atom": 1, "magnetic_order": "antiferromagnetic", "kind_of_order_is_decided_in_this_method": false}, "notes_on_the_results": {"notes": ["The parameters are for atoms at rest. Velocities are for the γ ray of 73 keV. The splitting has the sign of eQVzz, for the ground level's tabulated quadrupole moment Q of +751 mb (Stone, IAEA, INDC(NDS)-0833, 2021).", "At Ir the calculation gives a contact hyperfine field of size 46.7 T.", "By Löwdin's projections in the DFT code, Ir's d orbitals hold 6.91 electrons, and dxy + dx²−y² − (dxz + dyz)/2 − dz² is +0.37, with z along the axis of Vzz. These counts move charge from anions to cations, so they compare only between sites with like neighbours, and to about 0.03 electron. A positive imbalance makes Vzz more positive, but uneven p orbitals, which aren't counted, often outweigh it.", "The isomer shift is against Ir metal, from the density at the nucleus by a straight line that is fitted to the measured shifts of 7 sites. So few sites make the known error itself unsure, and five of them are complex ions, which we calculated in salts of our own choice.", "The remaining notes are on the crystal's structure and ground state.", "The magnetic order is undecided, since the lowest states are too close to rank with confidence.", "Without a U, the gap in r²SCAN of a compound with moments on an open d shell can be several times too narrow.", "We don't give the band gap with spin–orbit coupling, which is in doubt."]}, "run_times": {"this_property": ["r²SCAN single point with electric field gradients (24 atoms, 1,014 k-points, spin-polarised): 2.0 min on 16 vCPUs (Intel Xeon).", "r²SCAN single point with electric field gradients on a coarser k-mesh as a check (24 atoms, 500 k-points, spin-polarised): 79 s on 16 vCPUs (Intel Xeon).", "r²SCAN single point (24 atoms, 500 k-points, spin-polarised): 88 s on 16 vCPUs (Intel Xeon).", "Together these used 76 vCPU-minutes."]}}